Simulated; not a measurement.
{"material": "amorphous Ta₀.₇Ga₀.₃O₂.₂ on GaN", "family": "amorphous insulators on GaN and silicon carbide", "design": {"channel": "GaN", "host": "Ta", "guest": "Ga", "share": 0.3, "nitrogen": 0}, "what": "one cell of amorphous Ta₀.₇Ga₀.₃O₂.₂", "formula": "Ga9Ta21O66", "method": "Quenched from the melt with the learned potential PET-MAD, which also gave the vibrations, and relaxed with its cell in r²SCAN (our DFT code). The gap with vibrations is from one snapshot, so its difference from the gap at rest is noisy. A gap is at Γ. It passes over one filled level for every 20 anions, and up to as many empty ones that are spread over fewer than ten atoms. The optical permittivity is from r²SCAN in VASP.", "check_against_measurements": {"summary": "Barriers for holes were compared with 18 photoemission values from three groups, mostly of simple oxides on GaN. A change of insulator within one group's values was 0.63 eV off, against 1.03 eV for predicting no change, but among the metal oxides alone it was hardly better than predicting no change. Barriers for electrons failed the same check (1.6 eV off, no better than no change), and oxynitrides, the interface's own dipole and the other properties are unchecked.", "properties": {"barrier for holes": {"bar": "missed, with an error in a change of 0.63 eV, where 0.5 was allowed and predicting no change gives 1.03", "least_change_taken_as_resolved": "0.65 eV"}}, "failed": {"barrier for electrons": "an error in a change of 1.63 eV, against a bar of 0.50 and 1.60 for predicting no change"}}, "known_limit": "Against 12 measured cases on GaN and SiC, ten of this method's conduction edges were within about 0.8 eV, as often high as low. MgO's was about 3 eV too low, and that of an oxide of Al and Ti 1.5 eV too high. So a change in the barrier for electrons between insulators was no better than predicting none.", "caveats": ["By our own rule, a cell is partly crystallised if its cations' strongest Bragg peak is over half a perfect crystal's. Glassy ones have 0.15 to 0.4 of it, and some lie between.", "The hybrid's gaps of these glasses can miss those of real films by about 2 eV either way. Silica's is 9.9 eV against a measured 8.9 (Afanas'ev and Stesmans, 2000), and MgO's barriers on GaN are 2.3 eV for holes and 0.1 for electrons, against a measured 1.2 and 2.8 (Supardan and colleagues, 2019)."], "quench_ps": 14.1, "partly_crystallised": false, "density_g_cm3": 6.694, "optical_permittivity_zz": 3.835, "gap_ev": {"r2scan": 4.098, "hse06": 5.181, "dielectric_dependent_pbe0": 6.052, "dielectric_dependent_pbe0_with_vibrations": 5.896}, "cations": {"Ga": {"anions_around": 4.333, "median_bond_angstrom": 1.863}, "Ta": {"anions_around": 5.714, "median_bond_angstrom": 1.96}}, "largest_force_left_ev_angstrom": 0.046, "structure_from_learned_potential": {"lattice_angstrom": [[11.133, 0.0, 0.0], [0.0, 11.133, 0.0], [0.0, 0.0, 11.133]], "sites_fractional": [["O", 0.4185, 0.3112, 0.5039], ["Ga", 0.2288, 0.463, 0.1125], ["O", 0.0365, 0.9626, 0.4563], ["O", 0.7023, 0.8432, 0.1337], ["Ta", 0.7368, 0.8649, 0.5527], ["O", 0.2236, 0.7266, 0.2968], ["O", 0.0766, 0.4771, 0.0387], ["Ta", 0.0273, 0.3371, 0.4632], ["O", 0.8817, 0.0051, 0.0214], ["O", 0.5194, 0.7029, 0.2629], ["O", 0.4787, 0.432, 0.2688], ["O", 0.4359, 0.0856, 0.1784], ["O", 0.7746, 0.4137, 0.1485], ["O", 0.4417, 0.0936, 0.4547], ["Ga", 0.4811, 0.5641, 0.6072], ["Ta", 0.7777, 0.4192, 0.5975], ["O", 0.351, 0.5555, 0.0562], ["O", 0.6052, 0.5532, 0.0978], ["Ta", 0.539, 0.8253, 0.8064], ["O", 0.601, 0.9645, 0.3116], ["O", 0.05, 0.8991, 0.2159], ["O", 0.5506, 0.2887, 0.0442], ["Ta", 0.0092, 0.6728, 0.6369], ["Ta", 0.3489, 0.3915, 0.3763], ["Ta", 0.0957, 0.9867, 0.6095], ["O", 0.6409, 0.2465, 0.2867], ["O", 0.0122, 0.4548, 0.3411], ["O", 0.0138, 0.1974, 0.9233], ["O", 0.3874, 0.0823, 0.7594], ["O", 0.2576, 0.0004, 0.2747], ["O", 0.6268, 0.7622, 0.4755], ["O", 0.9677, 0.8809, 0.8598], ["Ta", 0.6123, 0.3693, 0.1754], ["Ga", 0.024, 0.6289, 0.9992], ["O", 0.8578, 0.6524, 0.9985], ["Ta", 0.3829, 0.162, 0.6062], ["O", 0.365, 0.4855, 0.6904], ["O", 0.7671, 0.6487, 0.2671], ["Ta", 0.2966, 0.0069, 0.8775], ["O", 0.8735, 0.5499, 0.629], ["O", 0.2485, 0.0455, 0.5734], ["O", 0.9896, 0.65, 0.8147], ["O", 0.145, 0.7398, 0.0259], ["O", 0.844, 0.785, 0.6535], ["Ta", 0.0838, 0.6082, 0.3226], ["O", 0.2618, 0.2575, 0.6682], ["O", 0.5228, 0.7019, 0.6978], ["O", 0.9631, 0.0687, 0.685], ["Ta", 0.0157, 0.0437, 0.3016], ["Ta", 0.4239, 0.9887, 0.3335], ["Ta", 0.4699, 0.6639, 0.0896], ["O", 0.0962, 0.1378, 0.1816], ["O", 0.2228, 0.3034, 0.0677], ["O", 0.3955, 0.5682, 0.459], ["O", 0.6244, 0.4802, 0.584], ["Ga", 0.5161, 0.125, 0.0326], ["Ta", 0.2643, 0.1459, 0.1493], ["O", 0.5563, 0.1754, 0.6575], ["Ga", 0.8631, 0.7538, 0.852], ["O", 0.3697, 0.8057, 0.1291], ["Ta", 0.2108, 0.4216, 0.6761], ["Ga", 0.7753, 0.575, 0.1186], ["O", 0.3514, 0.1407, 0.9802], ["O", 0.2216, 0.9809, 0.0447], ["Ta", 0.7079, 0.1188, 0.6842], ["Ga", 0.6968, 0.0962, 0.2646], ["O", 0.0327, 0.3571, 0.6275], ["Ga", 0.0976, 0.3297, 0.9545], ["Ta", 0.9586, 0.0478, 0.8622], ["Ta", 0.7247, 0.9527, 0.0063], ["O", 0.7592, 0.0434, 0.5441], ["O", 0.3017, 0.2555, 0.2824], ["O", 0.8568, 0.0767, 0.2842], ["O", 0.007, 0.6493, 0.1893], ["Ta", 0.6822, 0.7833, 0.303], ["O", 0.3987, 0.8506, 0.4213], ["O", 0.7726, 0.2782, 0.6951], ["Ta", 0.1974, 0.8388, 0.1472], ["O", 0.6704, 0.0879, 0.0993], ["O", 0.5589, 0.9877, 0.9317], ["O", 0.1468, 0.0222, 0.8063], ["O", 0.7149, 0.8247, 0.8763], ["Ga", 0.3799, 0.7006, 0.3639], ["O", 0.7776, 0.0665, 0.8347], ["O", 0.5236, 0.723, 0.9451], ["O", 0.2309, 0.5006, 0.2727], ["O", 0.0546, 0.1832, 0.4128], ["O", 0.1663, 0.4104, 0.833], ["O", 0.1433, 0.5805, 0.6357], ["O", 0.6237, 0.9297, 0.6826], ["O", 0.8442, 0.3501, 0.4634], ["O", 0.0115, 0.6782, 0.46], ["O", 0.1979, 0.3972, 0.4798], ["O", 0.0957, 0.8244, 0.6487], ["O", 0.807, 0.8617, 0.3953], ["O", 0.3706, 0.8613, 0.8321]]}, "structure_after_r2scan": {"lattice_angstrom": [[10.575, -0.171, -0.129], [-0.171, 11.298, 0.051], [-0.129, 0.051, 11.39]], "sites_fractional": [["O", 0.4188, 0.3104, 0.5018], ["Ga", 0.2265, 0.47, 0.1126], ["O", 0.0477, 0.9823, 0.4727], ["O", 0.6661, 0.8336, 0.1292], ["Ta", 0.7358, 0.8613, 0.5559], ["O", 0.2231, 0.7198, 0.2896], ["O", 0.0799, 0.4834, 0.0175], ["Ta", 0.0176, 0.337, 0.4437], ["O", 0.8721, 0.9762, 0.0211], ["O", 0.5182, 0.6986, 0.2727], ["O", 0.4938, 0.4356, 0.2788], ["O", 0.4399, 0.0958, 0.1892], ["O", 0.7961, 0.4345, 0.1511], ["O", 0.4411, 0.0952, 0.4573], ["Ga", 0.483, 0.5418, 0.6077], ["Ta", 0.7941, 0.4058, 0.5996], ["O", 0.3561, 0.5688, 0.0729], ["O", 0.6183, 0.5722, 0.1008], ["Ta", 0.5259, 0.8091, 0.7907], ["O", 0.6064, 0.9668, 0.3125], ["O", 0.052, 0.8891, 0.2232], ["O", 0.5626, 0.3036, 0.0524], ["Ta", 0.0151, 0.667, 0.6312], ["Ta", 0.3525, 0.3957, 0.3752], ["Ta", 0.1018, 0.9855, 0.6293], ["O", 0.6618, 0.2521, 0.277], ["O", 0.9984, 0.4503, 0.3251], ["O", 0.0038, 0.19, 0.9359], ["O", 0.3801, 0.1358, 0.7753], ["O", 0.2485, 0.013, 0.2795], ["O", 0.6174, 0.763, 0.4735], ["O", 0.9799, 0.8769, 0.8615], ["Ta", 0.6301, 0.3827, 0.1808], ["Ga", 0.0319, 0.6307, 0.9666], ["O", 0.8615, 0.6623, 0.9868], ["Ta", 0.3823, 0.1654, 0.6043], ["O", 0.3655, 0.4539, 0.6871], ["O", 0.7732, 0.6642, 0.271], ["Ta", 0.3188, 0.0261, 0.8812], ["O", 0.8732, 0.5542, 0.6204], ["O", 0.2716, 0.0232, 0.5974], ["O", 0.9917, 0.6524, 0.8057], ["O", 0.151, 0.7376, 0.0265], ["O", 0.8415, 0.78, 0.6624], ["Ta", 0.0793, 0.604, 0.3156], ["O", 0.2272, 0.2403, 0.6289], ["O", 0.5121, 0.681, 0.6947], ["O", 0.9488, 0.0592, 0.6982], ["Ta", 0.0306, 0.0336, 0.3064], ["Ta", 0.4225, 0.9926, 0.3376], ["Ta", 0.4831, 0.6792, 0.0948], ["O", 0.0873, 0.131, 0.174], ["O", 0.2159, 0.3121, 0.0752], ["O", 0.3971, 0.5648, 0.4616], ["O", 0.6312, 0.4619, 0.5953], ["Ga", 0.5217, 0.1428, 0.0466], ["Ta", 0.2618, 0.1554, 0.1523], ["O", 0.5653, 0.1601, 0.6546], ["Ga", 0.8591, 0.7591, 0.8422], ["O", 0.3807, 0.8227, 0.1432], ["Ta", 0.1972, 0.404, 0.6674], ["Ga", 0.8079, 0.596, 0.1277], ["O", 0.3495, 0.1585, 0.9944], ["O", 0.2244, 0.982, 0.0413], ["Ta", 0.7257, 0.1103, 0.685], ["Ga", 0.7029, 0.1, 0.2607], ["O", 0.005, 0.3631, 0.6093], ["Ga", 0.0918, 0.3263, 0.9562], ["Ta", 0.9572, 0.0394, 0.8736], ["Ta", 0.7006, 0.945, 0.0067], ["O", 0.7589, 0.0343, 0.5431], ["O", 0.3008, 0.2627, 0.2821], ["O", 0.8635, 0.0592, 0.2872], ["O", 0.9909, 0.6381, 0.1845], ["Ta", 0.6813, 0.7893, 0.3085], ["O", 0.3906, 0.8533, 0.4179], ["O", 0.7886, 0.268, 0.6994], ["Ta", 0.2014, 0.843, 0.1398], ["O", 0.6797, 0.0883, 0.0993], ["O", 0.5267, 0.0018, 0.9466], ["O", 0.152, 0.0306, 0.8128], ["O", 0.7012, 0.8242, 0.8753], ["Ga", 0.3803, 0.7003, 0.3714], ["O", 0.7673, 0.0578, 0.8431], ["O", 0.4954, 0.7345, 0.9399], ["O", 0.2287, 0.4976, 0.2709], ["O", 0.058, 0.1915, 0.3934], ["O", 0.154, 0.3769, 0.8193], ["O", 0.1497, 0.5722, 0.647], ["O", 0.619, 0.9163, 0.6806], ["O", 0.8267, 0.3441, 0.4551], ["O", 0.022, 0.6678, 0.4581], ["O", 0.1901, 0.4064, 0.4744], ["O", 0.0989, 0.8238, 0.6467], ["O", 0.8163, 0.8562, 0.407], ["O", 0.3702, 0.886, 0.7994]]}, "run_times": ["r²SCAN and HSE06 on the channel's crystal in our DFT code (4 atoms): 11 s on 16 vCPUs (Intel Xeon).", "melt, quench and vibrations of the glass with PET-MAD, 6 runs (96 atoms): 1,334 to 1,470 s each on 4 vCPUs (AMD EPYC).", "r²SCAN relaxation of the glass in our DFT code, 6 runs (96 atoms): 262 to 1,346 s each on 16 vCPUs (Intel Xeon).", "levels of the glass in our DFT code, once with HSE06 and twice with dielectric-dependent PBE0, 6 runs (96 atoms): 199 to 404 s each on 16 vCPUs (AMD EPYC).", "melt and quench of the insulator on the channel with PET-MAD, 10 runs (286 atoms): 1,028 to 1,871 s each on 16 vCPUs (AMD EPYC, Intel Xeon).", "r²SCAN relaxation of the stack in our DFT code, 10 runs (376 atoms): 336 to 898 s each on 16 vCPUs (AMD EPYC, Intel Xeon)."]}